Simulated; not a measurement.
{"formula": "V6Ga2C", "space_group": "I4/mmm", "property": "magnetic moments under pressure", "method": {"name": "r²SCAN, from cells of slightly less and more volume with the shape and atoms relaxed, at 0 K", "program": "dft", "known_error": "In our tests of r²SCAN on three strongly magnetic metals, the net moment's fall with pressure was within 12% of the measured one in two of them, but three times too small in YFe₂, and in 29 crystals whose d ln m/d ln V was 1 or more, another meta-GGA found no magnetic order in half, and typically differed by a factor of two in the rest."}, "caution": "The crystal's structure or ground state is in some doubt; see the notes after the results.", "values": {"log_moment_slope_with_log_volume": 5.9, "hydrostatic_bulk_modulus_GPa": 183}, "structure": {"cell": {"a": 5.741, "c": 6.994}, "sites": [["V", "4e", 0, 0, 0.2824], ["V", "8h", 0.2516, 0.2516, 0], ["Ga", "4d", 0, 0.5, 0.25], ["C", "2a", 0, 0, 0]], "relaxed_in": "r²SCAN", "starting_structure": "a calculated one from the Alexandria database"}, "ground_state": {"method": "r²SCAN", "program": "dft", "energy_above_hull_meV_per_atom": 61, "magnetic_order": "antiferromagnetic"}, "notes_on_the_results": {"notes": ["With 2% less and more volume (steps of 0.02 in ln V), and the shape and atoms relaxed, in the same magnetic order, the pressure changes by +3.83 and −3.49 GPa, which is a bulk modulus of 183 GPa. Each 1% of volume changes a by 0.33% and c by 0.34%.", "The integral of the spin density's size, which is 0.33 μB per atom, changes by −11.43% when squeezed and by +12.18% when stretched, so d ln m/d ln V is 5.90.", "The remaining notes are on the crystal's structure and ground state.", "The crystal's relaxation began in space group Immm with 9 atoms in the primitive cell, and ended within 0.03 Å of the higher symmetry of space group I4/mmm.", "DFT often gives a metal weak moments that the real one lacks, so this one's may not be real."]}, "run_times": {"this_property": ["r²SCAN relaxation in a fixed cell, 6 runs (9 atoms, 9×9×9 k-mesh, spin-polarised): from 21 s (2 steps) to 60 s (4 steps) on 16 vCPUs (AMD EPYC), summing to 3.8 min."]}}